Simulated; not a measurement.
{"formula": "PbS", "space_group": "Fm-3m", "property": "the optical frequencies, with the atoms that move in each", "method": {"name": "lattice dynamics at Γ, starting from the crystal as relaxed in revPBE+D3", "program": "our DFT code", "run_in": "revPBE+D3", "as_run": ["Our DFT code calculated the vibrations at Γ by perturbation theory in revPBE+D3, for the relaxed crystal."], "in_general": "The harmonic frequencies at the zone centre of the primitive cell are calculated in the ground state's own method and magnetic order, for a metal or an insulator. They leave out the longitudinal shift, anharmonicity and the rest of the zone, so they can't show that a crystal is stable. Against 15 or more crystals' measurements, r²SCAN's and HSE06's highest frequency was typically 2 or 3% off, more if soft. Our DFT code gives the force constants, or VASP the forces on displaced atoms, from which our own scripts take them. The scripts impose the crystal's symmetry and the acoustic sum rule, and find the modes."}, "notes": ["Our DFT code calculated the vibrations at Γ by perturbation theory in revPBE+D3, for the relaxed crystal."], "structure": {"cell": {"a": 5.916}, "sites": [["Pb", "4a", 0, 0, 0], ["S", "4b", 0.5, 0.5, 0.5]], "relaxed_in": "revPBE+D3", "starting_structure": "a measured one from the Crystallography Open Database"}, "values": {"lowest_optical_vibration_at_Γ_in_cm⁻¹": 83, "highest_vibration_at_Γ_without_the_longitudinal_shift_in_cm⁻¹": 83}, "notes_on_the_results": {"notes": ["Optical vibrations at Γ in cm⁻¹: 83 (×3). Its kinetic energy is 87% S and 13% Pb. In a polar crystal these are the transverse frequencies.", "Each element's frequency in cm⁻¹, if one of its atoms moved in every primitive cell, all in step, with the other atoms held, as a root mean square over sites and directions: Pb 30 and S 77. The root mean square of all the frequencies at Γ, with the three acoustic ones as zero, is 59 cm⁻¹."]}, "run_times": {"this_calculation": ["Our DFT code, revPBE+D3 DFPT Γ-point phonons with their ground state (2 atoms, 9×9×9 k-mesh): 5 s on 4 vCPUs (Intel Xeon)."]}}